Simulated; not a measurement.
{"series": "Core levels after adsorption of InCl3 on hydroxylated crystalline oxides", "what_changes": "the oxide", "about": "These values are gathered from the members' own records, and the series may have further members that aren't given here. A pair of members is compared in the methods that have both. The methods disagree on it if two put it in opposite orders, each by more than any stated margin, and it's otherwise too close to tell if one is within that margin. Signs are counted likewise. A percentage is null where the mean size is within the margin. Agreement between methods doesn't show that they're right.", "quantities": [{"quantity": "In 3d5/2 binding energy from the clean face's vacuum level, in eV", "methods_and_checks": ["Plane-wave PAW DFT in VASP 6.6.1, as the difference of total energies with and without a core hole, corrected on a surface for the hole's periodic images. Each functional takes the same structure, which r²SCAN+rVV10 in our DFT code relaxed, mostly from a learned potential's proposal. Each element's binding energies are tied to one measured line, so the functionals' agreement on their size shows little, and it's their changes between members that test them. The runs have a frozen core, and on our test molecules r²SCAN's 2p shifts of Al, Si, P and S were on average 6 to 7% larger than all-electron PySCF's, by up to 0.6 eV, and some metals' were off by as large a share or more. A small shift whose initial- and final-state parts nearly cancel can be off by a larger one. A member with unlike atoms of an element gives the sort that its note names. Unless the quantity names an element, that atom can be of another element from one member to the next, as the one that binds comes first. Outside metals each face has its own zero, its vacuum level, so a change of binding energy between faces includes that of their potentials, and spectra wouldn't show it as it stands. Members can differ in their site and coverage, and their own records have the known errors."], "members": [{"member": "hydroxylated α-Al₂O₃(0001), with 15.3 bridging OH per nm²", "note": "3d5/2 of In in InCl3, bonded to 3 Cl, and to 2 O of the surface; its own record has a doubt; its sort is unchecked against measurements", "r²SCAN": 449.37, "HSE06": 449.37, "PBEsol": 449.2}, {"member": "α-cristobalite SiO₂(101) with 4.9 single silanols per nm²", "note": "3d5/2 of In in InCl3, bonded to 3 Cl, and to O of the surface; its sort is unchecked against measurements", "r²SCAN": 451.85, "HSE06": 451.89, "PBEsol": 451.69}, {"member": "hydroxylated monoclinic HfO₂(-111), with 2.3 terminal OH and 2.3 bridging OH per nm²", "note": "3d5/2 of In in InCl3, bonded to 3 Cl, and to 2 O of the surface; its sort is unchecked against measurements", "r²SCAN": 450.35, "HSE06": 450.4, "PBEsol": 450.17}], "agreement": {"margin": 0.1, "all methods": {"on_each_member's_sign": {"agree": 3, "disagree": 0}, "on_each_pair's_order": {"agree": 3, "disagree": 0}}, "HSE06 against r²SCAN": {"on_each_member's_sign": {"agree": 3, "disagree": 0}, "on_each_pair's_order": {"agree": 3, "disagree": 0}, "mean_difference": 0.03, "mean_absolute_difference_as_percent_of_the_mean_size": 0.0, "mean_absolute_difference_in_changes_between_members_as_percent_of_their_mean_size": 2.0}, "PBEsol against r²SCAN": {"on_each_member's_sign": {"agree": 3, "disagree": 0}, "on_each_pair's_order": {"agree": 3, "disagree": 0}, "mean_difference": -0.17, "mean_absolute_difference_as_percent_of_the_mean_size": 0.0, "mean_absolute_difference_in_changes_between_members_as_percent_of_their_mean_size": 0.8}}}, {"quantity": "shift from free InCl3's In bonded to 3 Cl, in eV", "methods_and_checks": ["Plane-wave PAW DFT in VASP 6.6.1, as the difference of total energies with and without a core hole, corrected on a surface for the hole's periodic images. Each functional takes the same structure, which r²SCAN+rVV10 in our DFT code relaxed, mostly from a learned potential's proposal. Each element's binding energies are tied to one measured line, so the functionals' agreement on their size shows little, and it's their changes between members that test them. The runs have a frozen core, and on our test molecules r²SCAN's 2p shifts of Al, Si, P and S were on average 6 to 7% larger than all-electron PySCF's, by up to 0.6 eV, and some metals' were off by as large a share or more. A small shift whose initial- and final-state parts nearly cancel can be off by a larger one. A member with unlike atoms of an element gives the sort that its note names. Unless the quantity names an element, that atom can be of another element from one member to the next, as the one that binds comes first. Outside metals each face has its own zero, its vacuum level, so a change of binding energy between faces includes that of their potentials, and spectra wouldn't show it as it stands. Members can differ in their site and coverage, and their own records have the known errors."], "members": [{"member": "hydroxylated α-Al₂O₃(0001), with 15.3 bridging OH per nm²", "note": "3d5/2 of In in InCl3, bonded to 3 Cl, and to 2 O of the surface; counted from free InCl3's In bonded to 3 Cl; its own record has a doubt; its sort is unchecked against measurements", "r²SCAN": -3.93, "HSE06": -3.96, "PBEsol": -3.96}, {"member": "α-cristobalite SiO₂(101) with 4.9 single silanols per nm²", "note": "3d5/2 of In in InCl3, bonded to 3 Cl, and to O of the surface; counted from free InCl3's In bonded to 3 Cl; its sort is unchecked against measurements", "r²SCAN": -1.45, "HSE06": -1.45, "PBEsol": -1.46}, {"member": "hydroxylated monoclinic HfO₂(-111), with 2.3 terminal OH and 2.3 bridging OH per nm²", "note": "3d5/2 of In in InCl3, bonded to 3 Cl, and to 2 O of the surface; counted from free InCl3's In bonded to 3 Cl; its sort is unchecked against measurements", "r²SCAN": -2.94, "HSE06": -2.94, "PBEsol": -2.99}], "agreement": {"margin": 0.1, "all methods": {"on_each_member's_sign": {"agree": 3, "disagree": 0}, "on_each_pair's_order": {"agree": 3, "disagree": 0}}, "HSE06 against r²SCAN": {"on_each_member's_sign": {"agree": 3, "disagree": 0}, "on_each_pair's_order": {"agree": 3, "disagree": 0}, "mean_difference": -0.01, "mean_absolute_difference_as_percent_of_the_mean_size": 0.4, "mean_absolute_difference_in_changes_between_members_as_percent_of_their_mean_size": 1.2}, "PBEsol against r²SCAN": {"on_each_member's_sign": {"agree": 3, "disagree": 0}, "on_each_pair's_order": {"agree": 3, "disagree": 0}, "mean_difference": -0.03, "mean_absolute_difference_as_percent_of_the_mean_size": 1.1, "mean_absolute_difference_in_changes_between_members_as_percent_of_their_mean_size": 1.6}}}, {"quantity": "Cl 2p3/2 binding energy from the clean face's vacuum level, in eV", "methods_and_checks": ["Plane-wave PAW DFT in VASP 6.6.1, as the difference of total energies with and without a core hole, corrected on a surface for the hole's periodic images. Each functional takes the same structure, which r²SCAN+rVV10 in our DFT code relaxed, mostly from a learned potential's proposal. Each element's binding energies are tied to one measured line, so the functionals' agreement on their size shows little, and it's their changes between members that test them. The runs have a frozen core, and on our test molecules r²SCAN's 2p shifts of Al, Si, P and S were on average 6 to 7% larger than all-electron PySCF's, by up to 0.6 eV, and some metals' were off by as large a share or more. A small shift whose initial- and final-state parts nearly cancel can be off by a larger one. A member with unlike atoms of an element gives the sort that its note names. Unless the quantity names an element, that atom can be of another element from one member to the next, as the one that binds comes first. Outside metals each face has its own zero, its vacuum level, so a change of binding energy between faces includes that of their potentials, and spectra wouldn't show it as it stands. Members can differ in their site and coverage, and their own records have the known errors."], "members": [{"member": "hydroxylated α-Al₂O₃(0001), with 15.3 bridging OH per nm²", "note": "2p3/2 of Cl in InCl3, bonded to In; its own record has a doubt; its sort is unchecked against measurements", "r²SCAN": 202.45, "HSE06": 202.42, "PBEsol": 202.5}, {"member": "α-cristobalite SiO₂(101) with 4.9 single silanols per nm²", "note": "2p3/2 of Cl in InCl3, bonded to In; its sort is unchecked against measurements", "r²SCAN": 204.89, "HSE06": 204.89, "PBEsol": 204.91}, {"member": "hydroxylated monoclinic HfO₂(-111), with 2.3 terminal OH and 2.3 bridging OH per nm²", "note": "2p3/2 of Cl in InCl3, bonded to In, and to Hf of the surface; its sort is unchecked against measurements", "r²SCAN": 203.75, "HSE06": 203.76, "PBEsol": 203.75}], "agreement": {"margin": 0.1, "all methods": {"on_each_member's_sign": {"agree": 3, "disagree": 0}, "on_each_pair's_order": {"agree": 3, "disagree": 0}}, "HSE06 against r²SCAN": {"on_each_member's_sign": {"agree": 3, "disagree": 0}, "on_each_pair's_order": {"agree": 3, "disagree": 0}, "mean_difference": -0.00667, "mean_absolute_difference_as_percent_of_the_mean_size": 0.0, "mean_absolute_difference_in_changes_between_members_as_percent_of_their_mean_size": 1.6}, "PBEsol against r²SCAN": {"on_each_member's_sign": {"agree": 3, "disagree": 0}, "on_each_pair's_order": {"agree": 3, "disagree": 0}, "mean_difference": 0.0233, "mean_absolute_difference_as_percent_of_the_mean_size": 0.0, "mean_absolute_difference_in_changes_between_members_as_percent_of_their_mean_size": 2.0}}}, {"quantity": "shift from free InCl3's Cl bonded to In, in eV", "methods_and_checks": ["Plane-wave PAW DFT in VASP 6.6.1, as the difference of total energies with and without a core hole, corrected on a surface for the hole's periodic images. Each functional takes the same structure, which r²SCAN+rVV10 in our DFT code relaxed, mostly from a learned potential's proposal. Each element's binding energies are tied to one measured line, so the functionals' agreement on their size shows little, and it's their changes between members that test them. The runs have a frozen core, and on our test molecules r²SCAN's 2p shifts of Al, Si, P and S were on average 6 to 7% larger than all-electron PySCF's, by up to 0.6 eV, and some metals' were off by as large a share or more. A small shift whose initial- and final-state parts nearly cancel can be off by a larger one. A member with unlike atoms of an element gives the sort that its note names. Unless the quantity names an element, that atom can be of another element from one member to the next, as the one that binds comes first. Outside metals each face has its own zero, its vacuum level, so a change of binding energy between faces includes that of their potentials, and spectra wouldn't show it as it stands. Members can differ in their site and coverage, and their own records have the known errors."], "members": [{"member": "hydroxylated α-Al₂O₃(0001), with 15.3 bridging OH per nm²", "note": "2p3/2 of Cl in InCl3, bonded to In; counted from free InCl3's Cl bonded to In; its own record has a doubt; its sort is unchecked against measurements", "r²SCAN": -3.47, "HSE06": -3.51, "PBEsol": -3.45}, {"member": "α-cristobalite SiO₂(101) with 4.9 single silanols per nm²", "note": "2p3/2 of Cl in InCl3, bonded to In; counted from free InCl3's Cl bonded to In; its sort is unchecked against measurements", "r²SCAN": -1.03, "HSE06": -1.03, "PBEsol": -1.05}, {"member": "hydroxylated monoclinic HfO₂(-111), with 2.3 terminal OH and 2.3 bridging OH per nm²", "note": "2p3/2 of Cl in InCl3, bonded to In, and to Hf of the surface; counted from free InCl3's Cl bonded to In; its sort is unchecked against measurements", "r²SCAN": -2.17, "HSE06": -2.17, "PBEsol": -2.2}], "agreement": {"margin": 0.1, "all methods": {"on_each_member's_sign": {"agree": 3, "disagree": 0}, "on_each_pair's_order": {"agree": 3, "disagree": 0}}, "HSE06 against r²SCAN": {"on_each_member's_sign": {"agree": 3, "disagree": 0}, "on_each_pair's_order": {"agree": 3, "disagree": 0}, "mean_difference": -0.0133, "mean_absolute_difference_as_percent_of_the_mean_size": 0.6, "mean_absolute_difference_in_changes_between_members_as_percent_of_their_mean_size": 1.6}, "PBEsol against r²SCAN": {"on_each_member's_sign": {"agree": 3, "disagree": 0}, "on_each_pair's_order": {"agree": 3, "disagree": 0}, "mean_difference": -0.01, "mean_absolute_difference_as_percent_of_the_mean_size": 1.0, "mean_absolute_difference_in_changes_between_members_as_percent_of_their_mean_size": 2.0}}}, {"quantity": "shift from the substrate's own line, of a surface atom that the species has changed, in eV", "methods_and_checks": ["Plane-wave PAW DFT in VASP 6.6.1, as the difference of total energies with and without a core hole, corrected on a surface for the hole's periodic images. Each functional takes the same structure, which r²SCAN+rVV10 in our DFT code relaxed, mostly from a learned potential's proposal. Each element's binding energies are tied to one measured line, so the functionals' agreement on their size shows little, and it's their changes between members that test them. The runs have a frozen core, and on our test molecules r²SCAN's 2p shifts of Al, Si, P and S were on average 6 to 7% larger than all-electron PySCF's, by up to 0.6 eV, and some metals' were off by as large a share or more. A small shift whose initial- and final-state parts nearly cancel can be off by a larger one. A member with unlike atoms of an element gives the sort that its note names. Unless the quantity names an element, that atom can be of another element from one member to the next, as the one that binds comes first. Outside metals each face has its own zero, its vacuum level, so a change of binding energy between faces includes that of their potentials, and spectra wouldn't show it as it stands. Members can differ in their site and coverage, and their own records have the known errors."], "members": [{"member": "hydroxylated α-Al₂O₃(0001), with 15.3 bridging OH per nm²", "note": "1s of surface O bonded to H and 2 Al, and to In of the species; its own record has a doubt; its sort is unchecked against measurements", "r²SCAN": 1.73, "HSE06": 1.74, "PBEsol": 1.58}, {"member": "α-cristobalite SiO₂(101) with 4.9 single silanols per nm²", "note": "1s of surface O bonded to H and Si, and to In of the species; its sort is unchecked against measurements", "r²SCAN": 1.47, "HSE06": 1.49, "PBEsol": 1.37}, {"member": "hydroxylated monoclinic HfO₂(-111), with 2.3 terminal OH and 2.3 bridging OH per nm²", "note": "1s of surface O bonded to H and Hf, and to In of the species; its sort is unchecked against measurements", "r²SCAN": 1.5, "HSE06": 1.49, "PBEsol": 1.34}], "agreement": {"margin": 0.1, "all methods": {"on_each_member's_sign": {"agree": 3, "disagree": 0}, "on_each_pair's_order": {"agree": 2, "disagree": 0, "too_close_to_tell": 1}}, "HSE06 against r²SCAN": {"on_each_member's_sign": {"agree": 3, "disagree": 0}, "on_each_pair's_order": {"agree": 2, "disagree": 0, "too_close_to_tell": 1}, "mean_difference": 0.00667, "mean_absolute_difference_as_percent_of_the_mean_size": 0.9, "mean_absolute_difference_in_changes_between_members_as_percent_of_their_mean_size": 11.5}, "PBEsol against r²SCAN": {"on_each_member's_sign": {"agree": 3, "disagree": 0}, "on_each_pair's_order": {"agree": 2, "disagree": 0, "too_close_to_tell": 1}, "mean_difference": -0.137, "mean_absolute_difference_as_percent_of_the_mean_size": 8.7, "mean_absolute_difference_in_changes_between_members_as_percent_of_their_mean_size": 23.1}}}]}